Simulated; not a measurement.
{"formula": "K6RaBr8", "space_group": "Fm-3m", "property": "electric field gradients and quadrupole couplings", "method": {"name": "r²SCAN+rVV10", "program": "dft", "known_error": "In our tests on 74 crystals, 83 quadrupole couplings of various elements lay typically 10% from the measured ones, and within 25% four times in five, though small ones can be far off."}, "notes": ["The gradients are for atoms at rest. Vzz is the tensor's principal value of largest size. A coupling is the size of eQVzz/h, for the isotope's tabulated quadrupole moment Q (Stone, IAEA, INDC(NDS)-0833, 2021). A site's number counts its element's sites in the structure's order.", "The values leave out spin–orbit coupling.", "The remaining notes are on the crystal's structure and ground state.", "Nearly all the compounds of Ra from which the hull is built are copies of like elements' compounds, so a missing competing phase is likelier than usual.", "The gap of a halide in r²SCAN+rVV10 is typically 25 to 35% too narrow, by our tests.", "With spin–orbit coupling a gap in r²SCAN+rVV10 is usually too narrow, so it needn't be nearer the real one than the gap without."], "caution": "Some of these results are doubtful; see the notes after them.", "structure": {"cell": {"a": 13.184}, "sites": [["K", "24d", 0, 0.25, 0.25], ["Ra", "4a", 0, 0, 0], ["Br", "8c", 0.25, 0.25, 0.25], ["Br", "24e", 0.2471, 0, 0]], "relaxed_in": "r²SCAN+rVV10", "starting_structure": "a guess, made by putting other elements into another crystal's structure, with its cell estimated from like compounds, by learned potentials and a fit to DFT's volumes"}, "values": {"sites": {"K": {"Vzz_1e21_V_per_m2": 0.143, "asymmetry": 0.92, "isotope": "39K", "quadrupole_coupling_size_MHz": 0.208, "highest_NQR_line_MHz": 0.118}, "Ra": {"Vzz_1e21_V_per_m2": 0.0}, "Br1": {"Vzz_1e21_V_per_m2": 0.0}, "Br2": {"Vzz_1e21_V_per_m2": -2.23, "asymmetry": 0.0, "Vzz_axis": "along ⟨100⟩ (towards a neighbouring Ra)", "isotope": "79Br", "quadrupole_coupling_size_MHz": 16.7, "highest_NQR_line_MHz": 8.33}}}, "ground_state": {"method": "r²SCAN+rVV10", "program": "dft", "energy_above_hull_meV_per_atom": 52, "magnetic_order": "none"}, "notes_on_the_results": {"notes": ["By Löwdin's projections, Br2's p orbital along the axis of Vzz holds 1.88 electrons, and the two across it 1.90 each on average. These counts move charge from anions to cations, so they compare only between sites with like neighbours, and to about 0.03 electron. In our tests an imbalance of under 0.2 electron followed the gradient poorly.", "Where the asymmetry is near 1, Vzz's sign and axis say little."]}, "run_times": {"this_property": ["r²SCAN+rVV10 single point with electric field gradients (15 atoms, 4×4×4 k-mesh): 40 s on 4 vCPUs (Intel Xeon).", "r²SCAN+rVV10 single point (15 atoms, 4×4×4 k-mesh): 41 s on 4 vCPUs (Intel Xeon).", "Together these used 5.4 vCPU-minutes."]}}